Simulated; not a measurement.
{"formula": "NaZnHP2O7", "space_group": "P-1", "property": "elastic stiffness", "method": {"name": "r²SCAN, from the stresses under strains of about 1% with the atoms relaxed, at 0 K", "program": "dft", "known_error": "In our tests of r²SCAN on semiconductors and insulators without moments, the bulk modulus was typically 6% from the measured one (167 crystals), and the shear modulus 4%, mostly too high (57)."}, "notes": ["The constants are the independent ones, in Voigt's notation, with x along a and y in the plane of a and b.", "The first three moduli are a polycrystal's, as Hill's means of Reuss's and Voigt's bounds, and they give the sound speeds and the Debye temperature. The hydrostatic bulk modulus is a single crystal's, in the limit of zero pressure. The minimum conductivity is Cahill's estimate of what vibrations alone would carry in the same solid fully disordered, at high temperature, and isn't the crystal's.", "An elastically stable crystal can still have unstable vibrations.", "The remaining notes are on the crystal's structure and ground state.", "The gap in r²SCAN is typically 20 to 30% too narrow, by our tests."], "structure": {"cell": {"a": 6.523, "b": 6.484, "c": 6.687, "alpha": 83.99, "beta": 66.47, "gamma": 87.5}, "sites": [["Na", "2i", 0.1885, 0.3411, 0.261], ["Zn", "2i", 0.2177, 0.8527, 0.8768], ["H", "2i", 0.0773, 0.7145, 0.2973], ["P", "2i", 0.2384, 0.3588, 0.7804], ["P", "2i", 0.3353, 0.8785, 0.3647], ["O", "2i", 0.1171, 0.4098, 0.6291], ["O", "2i", 0.1352, 0.1698, 0.9459], ["O", "2i", 0.1626, 0.8825, 0.5948], ["O", "2i", 0.2292, 0.7944, 0.2162], ["O", "2i", 0.2648, 0.5372, 0.8968], ["O", "2i", 0.452, 0.0794, 0.2522], ["O", "2i", 0.4851, 0.2906, 0.6223]], "relaxed_in": "r²SCAN", "starting_structure": "a calculated one from the Materials Project"}, "values": {"bulk_modulus_GPa": 65.5, "shear_modulus_GPa": 35.7, "young_modulus_GPa": 90.6, "poisson_ratio": 0.27, "elastically_stable": true, "elastic_constants_GPa": {"C11": 112, "C12": 60.0, "C13": 26.9, "C22": 126, "C23": 38.6, "C33": 112, "C44": 34.5, "C55": 28.0, "C66": 48.2, "C14": 4.8, "C15": 2.7, "C16": -2.7, "C24": 0.4, "C25": -3.3, "C26": 6.6, "C34": 6.9, "C35": -6.5, "C36": 1.0, "C45": 1.7, "C46": -2.1, "C56": 2.4}, "density_g_per_cm3": 3.39, "hydrostatic_bulk_modulus_GPa": 64.1, "bulk_modulus_bounds_GPa": [64.1, 66.8], "shear_modulus_bounds_GPa": [34.3, 37.1], "universal_anisotropy_index": 0.46, "bulk_over_shear_modulus": 1.83, "young_moduli_along_x_y_z_GPa": [81.1, 86.5, 96.5], "linear_compressibilities_along_x_y_z_per_TPa": [5.59, 3.29, 6.71], "longitudinal_sound_speed_km_per_s": 5.77, "transverse_sound_speed_km_per_s": 3.24, "mean_sound_speed_km_per_s": 3.61, "debye_temperature_K": 487, "minimum_lattice_thermal_conductivity_W_per_m_K": 1.4}, "ground_state": {"method": "r²SCAN", "program": "dft", "energy_above_hull_meV_per_atom": 0, "magnetic_order": "none"}, "run_times": {"this_property": ["r²SCAN relaxation in a fixed cell for the elastic constants, 13 runs (24 atoms, 80 k-points): from 12 s (2 steps) to 32 s (8 steps) on 16 vCPUs (AMD EPYC), summing to 5.5 min."]}}